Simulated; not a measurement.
{"formula": "FeNiRhGa", "space_group": "F-43m", "property": "relaxed structure and formation energy", "method": {"name": "r²SCAN", "program": "dft", "known_error": "On magnetic metals in our tests, it missed measured formation enthalpies by 0.08 eV per atom and volumes by 2% on average. Its competing phases and elements may have used any of our builds. Put on one zero, their energies agreed within 0.13 meV per atom in nine of ten, but about one magnetic run in fifty ended in another state."}, "notes": ["A learned potential took the relaxation's first steps, and DFT finished it. No distortion of lower symmetry was looked for, except any that an order of spins or orbitals brings, so the crystal may be unstable against one.", "The hull is built from a list of measured and predicted phases of these elements, in the same method. Most of those were relaxed by a learned potential and then loosely by DFT, which in a few left the potential's cell as it was.", "In our tests the cohesive energies of 22 transition metals missed by 0.4 eV per atom on average, and a compound carries its elements' errors in proportion.", "The states at the Fermi level are averaged over about 0.1 eV.", "Our list of phases has no other structure of this formula, so none was compared.", "r²SCAN puts the magnetic metals Cr, Fe and Co too low in energy beside many of their compounds, so one that has been made can seem unstable, most of all where that element is among its competing phases. In our tests, the formation energies of CoSb, Co₂P, Zr₂Co, HfCo₂, FeGe, FeSi and Cr₃Si lay about 0.1 to 0.2 eV per atom above measured ones, but those of Pt's alloys with Cr or Fe (CrPt₃, FePt, FePt₃ and Fe₃Pt) lay about as far below.", "r²SCAN can give a metal moments that are too large, or that the real one lacks, and can choose the wrong order."], "values": {"formation_energy_eV_per_atom": -0.346, "energy_above_hull_meV_per_atom": 70, "cohesive_energy_eV_per_atom": 4.75, "band_gap_eV": 0.0, "states_at_fermi_level_per_eV_per_atom": 0.98, "unenhanced_sommerfeld_coefficient_mJ_per_K2_per_mol_of_atoms": 2.3, "density_g_per_cm3": 9.42, "volume_Å3_per_atom": 12.65, "magnetic_order": "ferromagnetic", "kind_of_order_is_decided_in_this_method": true, "net_moment_μB_per_formula_unit": 4.17, "dimensions_of_bonding": 3, "is_polar": false, "nearest_neighbours_Å": {"Fe–Ni": 2.54, "Ni–Ga": 2.54, "Rh–Ga": 2.54}, "neighbours": {"Fe": "4 Ni at 2.54 Å, 4 Rh at 2.54 Å and 6 Ga at 2.94 Å", "Ni": "4 Ga at 2.54 Å, 4 Fe at 2.54 Å and 6 Rh at 2.94 Å", "Rh": "4 Ga at 2.54 Å, 4 Fe at 2.54 Å and 6 Ni at 2.94 Å", "Ga": "4 Ni at 2.54 Å, 4 Rh at 2.54 Å and 6 Fe at 2.94 Å"}, "lowest_mixture_of_other_formulas": [{"formula": "FeNi", "space_group": "P4/mmm", "share_of_atoms": 0.5, "formation_energy_eV_per_atom": -0.105, "structure_is_from": "the Materials Project"}, {"formula": "RhGa", "space_group": "Pm-3m", "share_of_atoms": 0.5, "formation_energy_eV_per_atom": -0.727, "structure_is_from": "the Materials Project"}], "energy_above_that_mixture_meV_per_atom": 70}, "structure": {"cell": {"a": 5.871}, "sites": [["Fe", "4a", 0, 0, 0], ["Ni", "4c", 0.25, 0.25, 0.25], ["Rh", "4d", 0.75, 0.75, 0.75], ["Ga", "4b", 0.5, 0.5, 0.5]], "relaxed_in": "r²SCAN", "before_relaxation": {"source": "a calculated one from the Open Quantum Materials Database", "space_group": "F-43m", "cell": {"a": 5.912}, "sites": [["Fe", "4a", 0, 0, 0], ["Ni", "4c", 0.25, 0.25, 0.25], ["Rh", "4d", 0.75, 0.75, 0.75], ["Ga", "4b", 0.5, 0.5, 0.5]]}}, "notes_on_the_results": {"notes": ["The formation energy is relative to ferromagnetic bcc Fe, ferromagnetic fcc Ni, fcc Rh and α-Ga."]}, "run_times": {"relaxation_and_ground_state": ["The learned potential PET-OMat, first guess at the structure, which DFT may not use (4 atoms): 11 s on 4 vCPUs (AMD EPYC).", "r²SCAN single point, 8 runs: from 6 s (4 atoms, 1,024 k-points, light settings) to 39 s (8 atoms, 864 k-points, spin-polarised) on 4 vCPUs (AMD EPYC), summing to 2.3 min.", "r²SCAN single point, 3 runs (16 atoms, spin-polarised): from 10 s (256 k-points, light settings) to 49 s (1,024 k-points) on 16 vCPUs (AMD EPYC), summing to 72 s.", "r²SCAN relaxation (4 atoms, 9×9×9 k-mesh, spin-polarised, 4 steps): 14 s on 4 vCPUs (AMD EPYC).", "r²SCAN relaxation, 4 runs (spin-polarised): from 14 s (4 atoms, 16×16×16 k-mesh, 4 steps) to 22 s (16 atoms, 196 k-points, 6 steps) on 16 vCPUs (AMD EPYC), summing to 68 s.", "r²SCAN single point with band energies (4 atoms, 16×16×16 k-mesh, bands at 145 k-points, spin-polarised): 32 s on 4 vCPUs (AMD EPYC).", "Together these used 50 vCPU-minutes."]}}